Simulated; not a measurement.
{"formula": "SrNi2Cu", "space_group": "R3m", "property": "plasma frequency and Fermi velocity", "method": {"name": "r²SCAN", "program": "The DFT code and BoltzTraP2 26.3.1", "known_error": "In our tests on 28 metals, its plasma frequencies missed the measured ones by 13% in the median and were mostly too high, most of all in the magnets Fe and FeSn, at 1.7 and 2.6 times the measured."}, "notes": ["BoltzTraP2 interpolated the bands from 299 irreducible k-points. The sums over the Fermi surface are at 300 K, without spin–orbit coupling. The plasma frequency is Drude's, unscreened. All electrons are taken to have one mean free path λ, which isn't calculated. Correlations that make electrons heavier are left out.", "These are the figures of the magnetic order that is given, and can change much with that order."], "caution": "The crystal's structure or ground state is in some doubt; see the notes after the results.", "values": {"plasma_frequency_eV": 4.63, "rms_fermi_velocity_1e5_m_per_s": 5.4, "resistivity_times_mean_free_path_1e-16_ohm_m2": 13.5, "lowest_plasma_frequency_eV": 2.94, "highest_plasma_frequency_eV": 5.27, "resistivity_times_mean_free_path_along_best_axis_1e-16_ohm_m2": 10.4, "resistivity_times_mean_free_path_along_worst_axis_1e-16_ohm_m2": 33.5, "spin_polarisation_of_current_percent": 42}, "structure": {"cell": {"a": 4.073, "c": 15.43}, "sites": [["Sr", "3a", 0, 0, 0], ["Ni", "3a", 0, 0, 0.1866], ["Ni", "3a", 0, 0, 0.5074], ["Cu", "3a", 0, 0, 0.8124]], "relaxed_in": "r²SCAN", "starting_structure": "a calculated one from the Alexandria database"}, "ground_state": {"method": "r²SCAN", "program": "dft", "energy_above_hull_meV_per_atom": 15, "magnetic_order": "ferromagnetic", "kind_of_order_is_decided_in_this_method": false}, "notes_on_the_results": {"notes": ["The plasma frequency is 5.27 eV in the ab plane and 2.94 along c, with a root mean square of 4.63.", "The resistivity times λ is 10.4 × 10⁻¹⁶ Ω m² in the ab plane and 33.5 along c, with a harmonic mean of 13.5.", "The mean plasma frequency is 3.90 eV for the majority spin and 2.49 eV for the minority spin, which add in squares. In these sums the two spins have 0.22 and 0.30 states per eV and atom, with root-mean-square velocities of 7.02 and 3.81 × 10⁵ m/s. With one relaxation time, the current's spin polarisation is 42%, in favour of the majority spin.", "The remaining notes are on the crystal's structure and ground state.", "The magnetic order is undecided, since the lowest states are too close to rank with confidence. DFT often gives a metal weak moments that the real one lacks, so this one's may not be real."]}, "run_times": {"this_property": ["r²SCAN single point with band energies, 3 runs (4 atoms, 4,000 k-points, spin-polarised): from 21 s (bands at 133 k-points) to 27 s (bands at 320 k-points) on 16 vCPUs (AMD EPYC), summing to 74 s.", "BoltzTraP2, band interpolation and Boltzmann transport, 2 runs (4 atoms): 10 s (6 bands, 133 irreducible k-points) and 10 s (7 bands, 299 irreducible k-points) on 4 vCPUs (AMD EPYC).", "Together these used 21 vCPU-minutes."]}}